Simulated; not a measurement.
{"series": "Permittivity and gap: rutile TiO₂ with 1 Sc for Ti and 1 M for Ti in 16 formula units, in the lowest arrangement found, stress-free", "what_changes": "M", "about": "These values are gathered from the members' own records, and the series may have further members that aren't given here. A pair of members is compared in the methods that have both. The methods disagree on it if two put it in opposite orders, each by more than any stated margin, and it's otherwise too close to tell if one is within that margin. Signs are counted likewise. A percentage is null where the mean size is within the margin. Agreement between methods doesn't show that they're right.", "quantities": [{"quantity": "1000 over the mean static permittivity"}, {"quantity": "the permittivity between fields of ±1 MV/cm along the most polarisable axis", "methods_and_checks": ["DFT in VASP at 0 K, in small ordered cells, from structures that the learned potential PET-MAD proposed. Each functional has its own relaxations. Of the checks against measurements that bear on such cells, r²SCAN+rVV10 passed none and missed 1, as the members' records say. A doped cell is one arrangement in one shape of cell, either of which can decide the sign of a change."], "agreement": {"margin": 6.4, "all methods": {"on_each_pair's_order": {"agree": 3, "disagree": 1, "too_close_to_tell": 2}}}}, {"quantity": "the gap, in eV", "methods_and_checks": ["DFT in VASP at 0 K, in small ordered cells, from structures that the learned potential PET-MAD proposed. Each functional has its own relaxations, but for the hybrids and any G₀W₀, which are on the r²SCAN+rVV10 structures. Of the checks against measurements that bear on such cells, HSE06 passed 1 and missed none, as the members' records say. A doped cell is one arrangement in one shape of cell, either of which can decide the sign of a change."], "agreement": {"margin": 0.02, "all methods": {"on_each_pair's_order": {"agree": 5, "disagree": 1}}}}]}